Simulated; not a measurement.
{"formula": "Y4RhIr", "space_group": "C2/c", "property": "magnetic ground state among collinear orders", "method": {"name": "r²SCAN", "program": "dft", "known_error": "On metals with no moment on V to Ni or in an f shell in our tests, it told rightly whether a magnet has a net moment or is an antiferromagnet in 4 of 7, gave moments to 7 of 18 that have no magnetic order, and made weak magnets' moments several times too large. Its competing phases and elements may have used any of our builds. Put on one zero, their energies agreed within 0.13 meV per atom in nine of ten, but about one magnetic run in fifty ended in another state."}, "notes": ["The moments are spins alone, and a site's is that within a sphere whose radius is about 0.4 of its atom's shortest bond.", "A label such as Y1 counts that element's sites, in the structure's order.", "The values with spin–orbit coupling rest on a further run, with no atom moved and the spins started along c. All the others leave it out.", "The polarisation is averaged over about 0.1 eV."], "caution": "Some of these results are doubtful; see the notes after them.", "structure": {"cell": {"a": 8.955, "b": 13.175, "c": 6.3, "beta": 125.45}, "sites": [["Y", "8f", 0.1354, 0.181, 0.1052], ["Y", "8f", 0.1955, 0.4378, 0.2644], ["Rh", "4e", 0, 0.9986, 0.25], ["Ir", "4e", 0, 0.6355, 0.25]], "relaxed_in": "r²SCAN", "starting_structure": "a calculated one from the Alexandria database"}, "values": {"magnetic_order": "ferromagnetic", "kind_of_order_is_decided_in_this_method": false, "net_moment_μB_per_formula_unit": 0.49, "magnetisation_T": 0.038, "site_moments_μB": {"Y1": 0.06, "Rh": -0.04}, "spin_polarisation_at_fermi_level_percent": 7, "with_spin_orbit": {"net_spin_moment_μB_per_formula_unit": 0.59}, "without_it_on_the_same_k_points": {"net_spin_moment_μB_per_formula_unit": 0.67}, "list_of_orders": [{"order": "parallel spins", "energy_meV_per_magnetic_atom": 0}, {"order": "no moments", "energy_meV_per_magnetic_atom": 4.7}]}, "ground_state": {"method": "r²SCAN", "program": "dft", "energy_above_hull_meV_per_atom": 45}, "notes_on_the_results": {"notes": ["By their coarse meshes of k-points, the list's energies can be several meV off.", "The magnetic order is undecided, since the lowest states are too close to rank with confidence. One of them has no moments, and the values are for another. DFT often gives a metal weak moments that the real one lacks, so this one's may not be real.", "This is the lowest state found from 11 collinear starts. The list's distances and energies, per magnetic atom, are from rougher runs with fewer k-points, on the structure relaxed from parallel spins. With the two compared states relaxed and with the full k-points, the best other state lies 3.3 meV per magnetic atom higher. The atoms that count as magnetic here are half of the Y and all of the Rh.", "Its states at the Fermi level have no value with spin–orbit coupling, since the ground state and the further runs with it and without it don't all have the same net moment, which may or may not be the coupling's doing."]}}